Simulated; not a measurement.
{"title": "On ZnF₂(110), AlCl₃ hands one Cl to one Zn atom, and leaves with one of the surface's halogen atoms", "sort": "barrier of a ligand exchange", "process": "A model of a step in thermal atomic layer etching. Materials and reagents are varied systematically, so this pair needn't be a known or workable etch.", "equation": "F* + AlCl₃ → Cl* + AlFCl₂", "notation": "A star marks what is bound to the surface. Each gas is the one written molecule, though some would condense or form dimers, as those of Al and Ga do strongly.", "surface": "ZnF₂(110). The reacting atom is one of the top Zn atoms, chosen for its low coordination. It starts with 5 F as neighbours, of which no F is terminal. Only paths that hand the ligand to that atom were searched.", "series": [{"series": "On fluorides and fluorinated surfaces, AlCl₃ hands one Cl to a metal atom, and leaves with one of the surface's halogen atoms", "what_changes": "the surface", "here": "ZnF₂(110)"}, {"series": "On the (110) face of a rutile difluoride, AlCl₃ hands one Cl to a metal atom, and leaves with one of the surface's halogen atoms", "what_changes": "the compound", "here": "ZnF₂"}, {"series": "On ZnF₂(110), a reagent hands one Cl to one Zn atom, and leaves with one of the surface's halogen atoms", "what_changes": "the reagent", "here": "AlCl₃"}, {"series": "On ZnF₂(110), MCl₃ hands one Cl to one Zn atom, and leaves with one of the surface's halogen atoms", "what_changes": "the central atom M", "here": "Al"}, {"series": "On ZnF₂(110), a compound of Al hands one Cl to one Zn atom, and leaves with one of the surface's halogen atoms", "what_changes": "the ligands that stay", "here": "AlCl₃"}, {"series": "On ZnF₂(110), AlL₃ hands one L to one Zn atom, and leaves with one of the surface's halogen atoms", "what_changes": "the ligand L", "here": "Cl"}], "method": {"slab": "The slab was cut from the crystal, at r²SCAN+rVV10's lattice, as a stoichiometric and nonpolar one whose ending the learned potential PET-MAD chose. Both its sides were relaxed in r²SCAN+rVV10 before its lowest atoms were held. For this record DFT relaxed all but the 40 held atoms of the slab's 144 (Zn₄₈F₉₆), in a periodic cell of 13.24 by 14.13 Å at 62° (1.65 nm²) that is 25 Å high.", "dft": "Plane-wave PAW DFT, with a cutoff of 570 eV (around which the plane waves fade out), the Γ point alone, Gaussian smearing of 0.02 eV and a dipole correction. Each gas is one molecule in a box, at the same cutoff. Structures were converged on r²SCAN+rVV10's own forces, to 0.03 eV/Å unless a doubt says otherwise, by our optimiser, in which a learned potential only chooses the next point. Each energy is then a single point with a search for lower electronic states, magnetic ones included. The values in HSE06-D3(BJ), rev-vdW-DF2, RPBE and ωB97M-V are such single points on r²SCAN+rVV10's structures, and not those methods' own minima or saddles. RPBE has no dispersion term, so can put a state that dispersion binds, as it does a large adsorbed molecule, far too high.", "search": "Paths were searched with the potential PET-MAD (PET-MAD-S 1.6, learned from r²SCAN without spin), with D3(BJ) added. From 48 choices of reacting atoms it relaxed 249 poses with the bonds half made, tried to climb from 28 of them to saddles, and drove the bonds from 20 other starts, and found 26 paths, repeats included. The choices were of these sorts: Al goes to a bridging F that isn't bonded to that Zn atom; Al goes to a bridging F of the same Zn atom. 6 of the lowest paths were then tried in DFT. The record gives one that runs downhill from the gas if there is one, and otherwise the lowest, preferring those without side reactions. A lower path, or another reaction altogether, may exist. Any barrier between the gas and the path's start wasn't searched for in DFT. Where a path's products lie above its saddle, it was ranked mostly by their energy in the potential. The potential also searched for deeper bound states, from about 30 starts in which the ligand had already passed.", "zero_point_terms": "They are harmonic, from the vibrations of 13 atoms at and around the reacting bonds, with all the others held."}, "known_errors": ["This sort missed our check against the temperatures at which chlorosilanes begin to exchange Cl for F on fluoride powders, which tests only an order. Over 14 cases, the path's highest point over the free reagent in r²SCAN+rVV10 put 16 of 22 like pairs (73%) in the measured order, where the mark was 75% and chance gives 50%. No other reagent or sort of surface was tested. Si(CH₃)₄, which doesn't react, lay above SiCl₄ on 5 of the 5 fluorides that have both values, where the mark was 5 of 6. No single step's measured barrier was found.", "A search with twice the effort and another seed led DFT to a highest saddle or a product over 0.1 eV lower in 8 of 28 repeated cases (by up to 1.19 eV), and to another sort of outcome in 3. On bare oxides alone, it found a lower one in 4 of 7. A finer k-mesh changed 14 cases' energies by 0.003 eV on average (0.4% of their mean size), and by at most 0.01.", "Molecules and crystals passed our check of the changes between like cases, against measured or tabulated enthalpies, which include the vibrations that these energies lack. r²SCAN+rVV10's mean errors, with their shares of the enthalpies' mean size, were 0.17 eV (5%) for 19 sublimations of halides, 0.10 eV (9%) for 13 gaseous dimers and adducts, 0.31 eV (33%) for 9 gas reactions that each exchange two to four F for Cl (half of it from InF₃ alone) and 0.33 eV (35%) for 4 reactions that form gaseous acetylacetonates. In the first two groups its values mostly lie above the enthalpies. On r²SCAN+rVV10's structures the four shares were 4, 8, 50 and 52% in HSE06-D3(BJ); 11, 10, 39 and 46% in rev-vdW-DF2; 43, 42, 41 and 53% in RPBE; 4, 5, 35 and 24% in ωB97M-V.", "Energies are electronic ones, extrapolated to no smearing, with no zero-point, thermal or entropy terms and no spin–orbit coupling. They hold for this slab and coverage, and the slab's size wasn't varied for this case."], "reacting_bonds": {"site_and_mechanism": "Al goes to a bridging F that isn't bonded to that Zn atom", "bonds_to_form": ["Cl147–Zn43", "Al145–F130"], "bonds_to_break": ["Al145–Cl147"]}, "outcome": "No saddle was found on this path. The atoms were dragged into the product's bonding, and fell out of it when they were let go. So as far as it was followed, this path needs only the rise to the products apart. The rest of the way to the gas wasn't calculated. Off this path, a larger rise is the leaving molecule's desorption (with any later settling of the surface), after the exchange, from the most strongly bound state that a separate search found.", "values": [{"quantity": "rise with no saddle", "definition": "The energy of the products apart less that of the adsorbed complex. r²SCAN+rVV10 found no saddle on the way. The other methods didn't test for one.", "eV": {"HSE06-D3(BJ)": 2.27, "rev-vdW-DF2": 1.86, "RPBE": 0.76, "ωB97M-V": 2.3}, "zero_point_term_to_add_eV": {"r²SCAN+rVV10": -0.05}}, {"quantity": "adsorption energy", "definition": "The energy of the adsorbed complex less that of the reactants apart. It's negative where the gas binds. That state is a chemically bound adduct, with Al145–F129 formed. Only places near the reacting sites were searched.", "eV": {"r²SCAN+rVV10": -2.89, "HSE06-D3(BJ)": -2.73, "rev-vdW-DF2": -2.4, "RPBE": -1.06, "ωB97M-V": -2.82}, "agreement": "The slab's 4 methods with dispersion agree on the sign, and span 0.49 eV, or 17% of r²SCAN+rVV10's value. RPBE, without dispersion, has the same sign as r²SCAN+rVV10.", "zero_point_term_to_add_eV": {"r²SCAN+rVV10": 0.04}}, {"quantity": "reaction energy", "definition": "The energy of the products apart less that of the reactants apart. It's negative where the step releases energy. The surface after was relaxed from this path's end, and may not be in its lowest form.", "eV": {"r²SCAN+rVV10": -0.49, "HSE06-D3(BJ)": -0.45, "rev-vdW-DF2": -0.53, "RPBE": -0.29, "ωB97M-V": -0.52}, "agreement": "The slab's 4 methods with dispersion agree on the sign, and span 0.08 eV, or 16% of r²SCAN+rVV10's value. RPBE, without dispersion, has the same sign as r²SCAN+rVV10.", "zero_point_term_to_add_eV": {"r²SCAN+rVV10": 0.0}}, {"quantity": "energy of the deepest bound state that a separate search found", "definition": "From the reactants apart. The potential proposed it, and DFT relaxed it. The way into it wasn't calculated. In it the exchange is done, and the molecule that is to leave is still adsorbed. It has the bonds Zn22–Cl147 2.29, Zn24–Cl147 2.29, Zn42–Cl148 2.27, Zn43–Cl146 2.27, F120–Al145 2.04, F130–Al145 1.65, F133–Al145 1.88, F134–Al145 1.88, Al145–Cl146 2.33 and Al145–Cl148 2.33 Å.", "eV": {"r²SCAN+rVV10": -3.46, "HSE06-D3(BJ)": -3.28, "rev-vdW-DF2": -2.89, "RPBE": -1.32, "ωB97M-V": -3.34}, "agreement": "The slab's 4 methods with dispersion agree on the sign, and span 0.57 eV, or 16% of r²SCAN+rVV10's value. RPBE, without dispersion, has the same sign as r²SCAN+rVV10."}, {"quantity": "rise from that state", "definition": "The energy of the leaving gas and the surface after the step, less that state's. It is the leaving molecule's desorption (with any later settling of the surface), after the exchange, from the most strongly bound state that a separate search found. It matters only if the molecule reaches that state. The other values count from the path's own states.", "eV": {"r²SCAN+rVV10": 2.98, "HSE06-D3(BJ)": 2.83, "rev-vdW-DF2": 2.36, "RPBE": 1.03, "ωB97M-V": 2.82}, "agreement": "The slab's 4 methods with dispersion span 0.62 eV, or 21% of r²SCAN+rVV10's value."}], "notes": ["DFT also converged a saddle of a proposed path, at -2.45 eV from the reactants apart, which isn't on the path that is given."], "states": {"about": "All of these are r²SCAN+rVV10's, unless a key names another method. An atom's number is its place in the cell, and a bonded neighbour is any atom within about 1.3 times the sum of the covalent radii, which at a saddle can be a mere contact. Energies count from the surface before the step, with any arriving gas far away. A slab's gap and edges are those of the whole thin slab at its k-points, surface states and underside included, so they aren't the material's own. Where a molecule has no bound empty level, its LUMO is a state of its box. The dipole is the whole cell's, and is positive where its positive end is on top.", "in_order": [{"state": "the surface before the step", "is": "a minimum", "bonded_neighbours_Å": {"Zn43": "F87 1.96, F100 2.00, F97 2.00, F120 2.00, F123 2.00", "F130": "Zn24 1.93, Zn22 1.93"}, "bader_charges_e": {"Zn43": 1.52, "F130": -0.75}, "gap_eV": {"r²SCAN+rVV10": 3.8, "HSE06-D3(BJ)": 5.56}, "band_edges_from_the_vacuum_eV": {"r²SCAN+rVV10": {"highest_filled": -8.33, "lowest_empty": -4.53}, "HSE06-D3(BJ)": {"highest_filled": -9.63, "lowest_empty": -4.06}}, "dipole_e_Å": -0.01}, {"state": "the arriving gas", "is": "a molecule of AlCl₃", "lengths_Å": {"Al145–Cl147": 2.07}, "bonded_neighbours_Å": {"Al145": "Cl147 2.07, Cl148 2.07, Cl146 2.07", "Cl147": "Al145 2.07"}, "bader_charges_e": {"Al145": 2.44, "Cl147": -0.81}, "homo_lumo_gap_eV": {"r²SCAN+rVV10": 6.51, "HSE06-D3(BJ)": 7.14}}, {"state": "the adsorbed complex", "is": "a minimum off the path, the lowest that was found with the gas whole, which may lie at another site", "energy_eV": -2.89, "lengths_Å": {"Al145–Cl147": 2.31, "Al145–F129": 1.85, "Al145–F130": 1.85}, "bonded_neighbours_Å": {"F129": "Al145 1.85, Zn22 2.08, Zn20 2.26", "F130": "Al145 1.85, Zn22 2.09, Zn24 2.24", "Al145": "F129 1.85, F130 1.85, Cl148 2.10, Cl146 2.31, Cl147 2.31", "Cl147": "Zn42 2.30, Al145 2.31"}, "bader_charges_e": {"F129": -0.85, "F130": -0.85, "Al145": 2.54, "Cl147": -0.71, "sum over the atoms from the gas": 0.31}, "gap_eV": {"r²SCAN+rVV10": 3.07, "HSE06-D3(BJ)": 4.19}, "dipole_e_Å": -0.52, "other_bonds_since_the_reactants": "Zn42–Cl147, Zn43–Cl146 and F129–Al145 formed"}, {"state": "the path's start", "is": "a minimum", "energy_eV": -2.26, "lengths_Å": {"Cl147–Zn43": 2.35, "Al145–F130": 1.77, "Al145–Cl147": 2.22}}, {"state": "the path's end", "is": "no minimum, but the point to which the atoms were dragged", "energy_eV": -0.65, "lengths_Å": {"Cl147–Zn43": 2.45, "Al145–F130": 1.64, "Al145–Cl147": 3.64}, "other_bonds_since_the_reactants": "Zn22–Cl147 and Zn24–Cl147 formed, and Zn22–F130 and Zn24–F130 parted"}, {"state": "the surface after the step", "is": "a minimum", "lengths_Å": {"Cl147–Zn43": 2.54}, "bonded_neighbours_Å": {"Zn43": "F87 2.03, F100 2.07, F97 2.07, F120 2.07, F123 2.07, Cl147 2.54", "Cl147": "Zn22 2.43, Zn24 2.43, Zn43 2.54"}, "bader_charges_e": {"Zn43": 1.48, "Cl147": -0.6}, "gap_eV": {"r²SCAN+rVV10": 3.8, "HSE06-D3(BJ)": 5.43}, "band_edges_from_the_vacuum_eV": {"r²SCAN+rVV10": {"highest_filled": -8.27, "lowest_empty": -4.47}, "HSE06-D3(BJ)": {"highest_filled": -9.43, "lowest_empty": -4.0}}, "dipole_e_Å": 0.06, "other_bonds_since_the_reactants": "Zn22–Cl147 and Zn24–Cl147 formed"}, {"state": "the leaving gas", "is": "a molecule of AlCl₂F", "lengths_Å": {"Al145–F130": 1.63}, "bonded_neighbours_Å": {"F130": "Al145 1.63", "Al145": "F130 1.63, Cl148 2.06, Cl146 2.06"}, "bader_charges_e": {"F130": -0.87, "Al145": 2.5}, "homo_lumo_gap_eV": {"r²SCAN+rVV10": 6.72, "HSE06-D3(BJ)": 7.36}}]}, "structures": {"about": "Positions in Å of the reacting groups and the atoms that hold them, with the vacuum along +z. The minima and saddles are r²SCAN+rVV10's. The slab is periodic in its plane, so two bonded atoms may be printed a cell apart.", "the path's start": "Zn22 13.29 4.60 13.85; Zn24 13.29 7.89 13.85; Zn43 9.97 6.24 14.00; F87 9.87 6.25 11.95; F97 11.27 4.63 13.75; F100 11.27 7.85 13.82; F120 8.74 4.61 13.95; F123 8.75 7.86 14.01; F130 13.06 6.26 15.30; Al145 12.31 6.26 16.89; Cl146 12.95 4.55 17.91; Cl147 10.16 6.07 16.33; Cl148 12.59 8.11 17.81", "the surface after the step": "Zn22 13.25 4.61 13.90; Zn24 13.25 7.87 13.90; Zn43 10.29 6.24 13.88; F87 9.84 6.24 11.90; F97 11.27 4.48 13.42; F100 11.27 8.00 13.42; F120 8.91 4.74 14.20; F123 8.91 7.75 14.20; Cl147 12.30 6.24 15.44", "the deeper bound state": "Zn22 13.20 4.65 14.00; Zn24 13.25 7.86 14.02; Zn42 10.03 3.06 13.99; Zn43 10.02 6.30 14.00; F87 9.84 6.26 11.95; F97 11.17 4.68 13.70; F100 11.21 7.93 13.80; F120 8.55 4.68 13.97; F123 8.65 7.90 13.79; F130 7.23 4.66 17.42; F133 6.79 3.40 15.10; F134 6.78 5.95 15.10; Al145 7.90 4.68 15.91; Cl146 9.52 6.33 16.21; Cl147 13.20 6.25 15.64; Cl148 9.55 3.06 16.21"}, "run_times": ["search for a molecule's low forms with the learned potential OrbMol-v2, 2 runs (4 atoms): 10 to 14 s each on 8 vCPUs (AMD EPYC).", "search for the step's paths with the learned potential PET-MAD and D3(BJ) (148 atoms): 4,320 s on 16 vCPUs (AMD EPYC).", "r²SCAN+rVV10 relaxation, with the learned potential PET-MAD choosing the steps, 13 runs (144 to 148 atoms): 40 to 187 s each on 16 vCPUs (AMD EPYC, Intel Xeon).", "r²SCAN+rVV10 single point, with a search for lower electronic states, 15 runs (144 to 148 atoms): 64 to 320 s each on 16 vCPUs (AMD EPYC, Intel Xeon).", "r²SCAN+rVV10 relaxation of a molecule in the DFT code, with the learned potential PET-MAD choosing the steps, 3 runs (4 atoms): 24 to 39 s each on 8 vCPUs (Intel Xeon).", "r²SCAN+rVV10 single point of a molecule in the DFT code, with a search for lower electronic states, 5 runs (4 atoms): 20 to 55 s each on 8 vCPUs (AMD EPYC, Intel Xeon).", "r²SCAN+rVV10 search for saddles and their ends in the DFT code, with the learned potential PET-MAD choosing the steps (148 atoms): 3,457 s on 16 vCPUs (Intel Xeon).", "rev-vdW-DF2 single point of a molecule in the DFT code, with a search for lower electronic states, 4 runs (4 atoms): 22 to 28 s each on 8 vCPUs (AMD EPYC, Intel Xeon).", "RPBE single point of a molecule in the DFT code, with a search for lower electronic states, 4 runs (4 atoms): 10 to 17 s each on 8 vCPUs (AMD EPYC, Intel Xeon).", "HSE06-D3(BJ) single point of a molecule in the DFT code, with a search for lower electronic states, 4 runs (4 atoms): 23 to 34 s each on 8 vCPUs (AMD EPYC, Intel Xeon).", "ωB97M-V single point of a molecule in the DFT code, with a search for lower electronic states, 4 runs (4 atoms): 54 to 80 s each on 8 vCPUs (AMD EPYC, Intel Xeon).", "rev-vdW-DF2 single point, with a search for lower electronic states, 4 runs (144 to 148 atoms): 43 to 84 s each on 16 vCPUs (AMD EPYC, Intel Xeon 6975P-C).", "RPBE single point, with a search for lower electronic states, 4 runs (144 to 148 atoms): 31 to 90 s each on 16 vCPUs (AMD EPYC, Intel Xeon).", "HSE06-D3(BJ) single point, with a search for lower electronic states, 3 runs (144 atoms): 15 to 18 s each on one H200.", "ωB97M-V single point, with a search for lower electronic states, 3 runs (144 to 148 atoms): 37 to 58 s each on one H100.", "rev-vdW-DF2 single points on 2 structures in the DFT code, with a search for lower electronic states (148 atoms): 161 s on 16 vCPUs (AMD EPYC).", "RPBE single points on 2 structures in the DFT code, with a search for lower electronic states (148 atoms): 314 s on 16 vCPUs (Intel Xeon).", "HSE06-D3(BJ) single points on 2 structures in the DFT code, with a search for lower electronic states (148 atoms): 32 s on one H100.", "ωB97M-V single points on 2 structures in the DFT code, with a search for lower electronic states (148 atoms): 99 s on one H100.", "r²SCAN+rVV10 force constants by finite differences in the DFT code, 3 runs (144 to 148 atoms): 623 to 1,089 s each on 16 vCPUs (AMD EPYC, Intel Xeon).", "r²SCAN+rVV10 force constants by finite differences in the DFT code, 2 runs (4 atoms): 134 to 138 s each on 8 vCPUs (Intel Xeon).", "search for bound states with the learned potential PET-MAD and D3(BJ) (148 atoms): 246 s on 16 vCPUs (AMD EPYC).", "HSE06-D3(BJ) single point, with a search for lower electronic states (148 atoms): 29 s on one H100.", "ωB97M-V single point, with a search for lower electronic states (144 atoms): 44 s on one H200.", "search for low forms with the learned potential PET-MAD and D3(BJ) (144 atoms): 1,253 s on 16 vCPUs (Intel Xeon).", "r²SCAN+rVV10 relaxation of a molecule in the DFT code, with the learned potential OrbMol-v2 choosing the steps, 2 runs (4 atoms): 14 to 15 s each on 16 vCPUs (AMD EPYC)."]}